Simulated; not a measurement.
{"formula": "CsInSn2F8", "space_group": "P-1", "property": "effective masses", "method": {"name": "r²SCAN without spin–orbit coupling or phonons, as the bare bands' conductivity masses, averaged over each edge's carriers at 300 K", "program": "The DFT code and BoltzTraP2 26.3.1", "known_error": "We have no test on bands as narrow as its holes', whose masses depend strongly on the functional, and whose real carriers often hop as small polarons, while in our tests the electrons' masses of 12 semiconductors were 8% off HSE06's."}, "notes": ["A carrier's mass is the harmonic mean over directions.", "The distance to the next band is the least at one k-point, among the states within 0.1 eV of the edge.", "Coordinates of k are in the reciprocal axes of the conventional cell.", "The remaining notes are on the crystal's structure and ground state.", "The gap of a halide in r²SCAN is typically 25 to 35% too narrow, by our tests."], "values": {"electron_mass_mₑ": 0.81, "electron_masses_by_direction_mₑ": {"at 20° from [1−10]": 0.46, "at 24° from [11−1]": 0.82, "at 6° from [111]": 3.6}, "electron_density_of_states_mass_mₑ": 1.1, "effective_density_of_conduction_states_at_300_K_per_cm3": 2.8e+19, "conduction_bottom_at": "zone-boundary point k = (0, 0.5, 0)", "distance_to_the_next_conduction_band_eV": 0.97, "hole_mass_mₑ": 3.1, "hole_masses_by_direction_mₑ": {"at 24° from b": 1.8, "at 9° from [11−1]": 3.6, "at 17° from [101]": 6.5}, "hole_density_of_states_mass_mₑ": 6.1, "effective_density_of_valence_states_at_300_K_per_cm3": 3.8e+20, "valence_top_at": "near k = (0.21, −0.37, 0.04)", "distance_to_the_next_valence_band_eV": 0.11}, "structure": {"cell": {"a": 4.983, "b": 5.34, "c": 8.565, "alpha": 82.55, "beta": 87.74, "gamma": 88.52}, "sites": [["Cs", "1a", 0, 0, 0], ["In", "1b", 0, 0, 0.5], ["Sn", "2i", 0.4794, 0.4807, 0.7302], ["F", "2i", 0.1923, 0.8027, 0.334], ["F", "2i", 0.2547, 0.8606, 0.6799], ["F", "2i", 0.2689, 0.305, 0.4411], ["F", "2i", 0.2715, 0.4127, 0.1109]], "relaxed_in": "r²SCAN", "starting_structure": "a calculated one from the Alexandria database"}, "ground_state": {"method": "r²SCAN", "program": "dft", "energy_above_hull_meV_per_atom": 41, "magnetic_order": "none"}, "run_times": {"this_property": ["r²SCAN single point with band energies, 5 runs (12 atoms, 48 k-points): from 11 s (bands at 114 k-points) to 15 s (bands at 320 k-points) on 16 vCPUs (Intel Xeon), summing to 64 s.", "r²SCAN single point with band energies (12 atoms, 48 k-points, bands at 1 k-point): 12 s on 4 vCPUs (Intel Xeon).", "BoltzTraP2, band interpolation and Boltzmann transport (12 atoms, 3 bands, 647 irreducible k-points): 6 s on 4 vCPUs (Intel Xeon).", "Together these used 18 vCPU-minutes."]}}